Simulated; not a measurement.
{"formula": "Cs2LiAgSe2", "space_group": "Ibam", "property": "relaxed structure and formation energy", "method": {"name": "r²SCAN+rVV10", "program": "dft"}, "notes": ["A learned potential took the relaxation's first steps, and DFT finished it. No distortion of lower symmetry was looked for, except any that an order of spins or orbitals brings, so the crystal may be unstable against one.", "The hull is built from a list of measured and predicted phases of these elements, in the same method. Most of those were relaxed by a learned potential and then loosely by DFT, which in a few left the potential's cell as it was.", "In our tests the cohesive energies of 22 transition metals missed by 0.4 eV per atom on average, and a compound carries its elements' errors in proportion.", "The formation energy is relative to bcc Cs, bcc Li, fcc Ag and trigonal Se.", "Our list of phases has no other structure of this formula, so none was compared.", "r²SCAN+rVV10 puts Cu's and Ag's filled d levels too high, so such a compound's gap is typically 0.6 to 1.1 eV too narrow, and can close."], "values": {"formation_energy_eV_per_atom": -1.103, "energy_above_hull_meV_per_atom": 3, "cohesive_energy_eV_per_atom": 3.06, "band_gap_eV": 2.03, "gap_is_direct": false, "least_direct_gap_eV": 2.1, "density_g_per_cm3": 5.13, "volume_Å3_per_atom": 29.03, "magnetic_order": "none", "dimensions_of_bonding": 3, "is_polar": false, "nearest_neighbours_Å": {"Li–Se": 2.67, "Ag–Se": 2.78, "Cs–Se": 3.55}, "neighbours": {"Cs": "5 Se at 3.55 to 3.83 Å, 2 Ag at 3.60 Å and 2 Li at 3.67 Å [1 more Se at 4.21 Å]", "Li": "4 Se at 2.67 Å, 2 Li at 3.28 Å and 2 Ag at 3.30 Å [LiSe₄ tetrahedron, angles 104 to 116°]", "Ag": "4 Se at 2.78 Å, 2 Ag at 3.28 Å, 2 Li at 3.30 Å and 4 Cs at 3.60 Å [AgSe₄ tetrahedron, angles 103 to 118°]", "Se": "2 Li at 2.67 Å, 2 Ag at 2.78 Å and 5 Cs at 3.55 to 3.83 Å"}, "lowest_mixture_of_other_formulas": [{"formula": "CsLiSe", "space_group": "P4/nmm", "share_of_atoms": 0.5, "formation_energy_eV_per_atom": -1.406, "structure_is_by_analogy": true}, {"formula": "Cs2Ag4Se3", "space_group": "C2/m", "share_of_atoms": 0.3, "formation_energy_eV_per_atom": -0.629, "structure_is_by_analogy": true}, {"formula": "Cs3AgSe2", "space_group": "R-3c", "share_of_atoms": 0.2, "formation_energy_eV_per_atom": -1.07, "structure_is_from": "OQMD"}], "energy_above_that_mixture_meV_per_atom": 3}, "structure": {"cell": {"a": 6.593, "b": 16.086, "c": 6.569}, "sites": [["Cs", "8j", 0.2385, 0.3268, 0], ["Li", "4a", 0, 0, 0.25], ["Ag", "4b", 0.5, 0, 0.25], ["Se", "8j", 0.2363, 0.0885, 0]], "relaxed_in": "r²SCAN+rVV10", "before_relaxation": {"source": "a calculated one from the Alexandria database", "space_group": "Ibam", "cell": {"a": 6.673, "b": 16.632, "c": 6.677}, "sites": [["Cs", "8j", 0.2407, 0.3314, 0], ["Li", "4a", 0, 0, 0.25], ["Ag", "4b", 0.5, 0, 0.25], ["Se", "8j", 0.2374, 0.0875, 0]]}}, "notes_on_the_results": {"notes": ["Through its 4 Se, Li shares edges with 2 Li and 2 Ag, and corners with 4 Ag. Through its 4 Se, Ag shares edges with 2 Li and 2 Ag, and corners with 4 Li. That count leaves out Cs.", "No moments survive from a start with parallel spins.", "The band gap is indirect, from the zone-boundary point k = (0, 1, 0) to Γ. The least direct gap lies at Γ. Here k is in the reciprocal axes of the conventional cell."], "on_the_method": {"known_error": "On compounds with a large volume per atom in our tests, it missed measured formation enthalpies by 0.06 eV per atom and volumes by 1.7% on average. Its competing phases and elements may have used any of our builds. Put on one zero, their energies agreed within 0.13 meV per atom in nine of ten, but about one magnetic run in fifty ended in another state."}}, "run_times": {"relaxation_and_ground_state": ["The learned potential PET-MAD, first guess at the structure, which DFT may not use (12 atoms): 8 s on 4 vCPUs (AMD EPYC).", "r²SCAN+rVV10 single point, 2 runs (12 atoms): 24 s (32 k-points, spin-polarised) and 34 s (120 k-points) on 4 vCPUs (Intel Xeon).", "r²SCAN+rVV10 relaxation (12 atoms, 32 k-points, 5 steps): 11 s on 16 vCPUs (Intel Xeon).", "r²SCAN+rVV10 single point with band energies (12 atoms, 32 k-points, bands at 60 k-points): 8 s on 16 vCPUs (Intel Xeon).", "r²SCAN+rVV10 single point with band energies (12 atoms, 32 k-points, bands at 16 k-points): 15 s on 4 vCPUs (Intel Xeon).", "Together these used 10 vCPU-minutes."]}}